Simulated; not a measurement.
{"formula": "Mn2FeCo", "space_group": "F-43m", "property": "optical response and colour of a metal", "method": {"name": "r²SCAN", "program": "dft", "known_error": "In our tests on 21 metals, its reflectance near 633 nm missed the measured one by 4 percentage points in the median, but by 19 to 28 in copper, TiN and AuAl₂, and in an earlier test by 38 in VN."}, "notes": ["The spectrum is that of independent particles, without local fields or spin–orbit coupling. The free electrons' damping isn't calculated, but taken as 0.1 eV. The transitions between bands are smeared by 0.1 eV, and their lifetimes, which would smooth peaks and dips, are left out.", "A reflectance is a flat surface's at normal incidence, and the colour is that of its mirror reflection in daylight. They and ε are means over polarisations. The film is free-standing and has that mean ε, and the sunlight is AM1.5G. The sphere is far smaller than the wavelength, and a value for a range is a mean over photon energy.", "These are the figures of the magnetic order that is given, and can change much with that order. The plasma energy and colour can be far off if the moments are false.", "The lowest plasmon is taken as the first energy at which ε₁ rises through zero with an ε₂ under 2, or under 5 if that zero is sharp. The strongest peak of energy loss can lie far higher. Over 8 eV ε₁ often grazes zero, so the plasmon can be many eV wide, and another zero could have counted. Its energy hasn't been tested against measurement.", "The remaining notes are on the crystal's structure and ground state.", "r²SCAN puts the magnetic metals Cr, Fe and Co too low in energy beside many of their compounds, so one that has been made can seem unstable, most of all where that element is among its competing phases.", "r²SCAN can give a metal moments that are too large, or that the real one lacks, and can choose the wrong order.", "r²SCAN's large moments on Mn made several metals' volumes over 5% too large in our tests."], "caution": "The crystal's structure or ground state is in some doubt; see the notes after the results.", "structure": {"cell": {"a": 5.866}, "sites": [["Mn", "4a", 0, 0, 0], ["Mn", "4c", 0.25, 0.25, 0.25], ["Fe", "4b", 0.5, 0.5, 0.5], ["Co", "4d", 0.75, 0.75, 0.75]], "relaxed_in": "r²SCAN", "starting_structure": "a calculated one from the Alexandria database"}, "values": {"unscreened_plasma_energy_of_free_electrons_eV": 4.78, "lowest_plasmon_eV": 15.02, "interband_onset_eV": null, "reflectance_percent": {"450 nm": 56, "550 nm": 54, "633 nm": 52, "650 nm": 52}, "permittivity_at_633_nm": {"ε1": 8.8, "ε2": 23}, "interband_ε2": {"0.5 eV": 37, "0.75 eV": 38, "1 eV": 17, "1.25 eV": 13, "1.5 eV": 13, "2 eV": 23, "3 eV": 21, "5 eV": 7.2}, "colour_CIELAB": {"L*": 78, "a*": -2, "b*": -1, "C*": 2}, "sunlight_absorbed_by_an_opaque_piece_percent": 44, "daylight_through_a_10_nm_film_percent": 17, "absorption_of_a_small_sphere_in_water_um2_per_um3": {"400 to 700 nm": 10, "700 to 1350 nm": 6.4}, "mean_interband_ε2_from_800_to_2500_nm": 22}, "ground_state": {"method": "r²SCAN", "program": "dft", "energy_above_hull_meV_per_atom": 207, "magnetic_order": "ferrimagnetic", "kind_of_order_is_decided_in_this_method": false}, "notes_on_the_results": {"notes": ["The mean ε₁ first rises through zero at 1.30 eV, but with an ε₂ of 14 that is too damped to count as a plasmon. The lowest zero that is sharp, or has little loss, is the plasmon at 15.02 eV.", "Up to 8 eV, the mean ε₂ of the transitions between bands has a local peak of 26 at 2.3 eV. It is already over 1 at 0.3 eV, the lowest energy that is looked at, so no onset is given. A clear window, in which it stays under 1 just above the plasmon, is looked for only where the plasmon lies under 5 eV.", "Between 0.5 and 5 eV, a small sphere of it in water absorbs with its most prominent peak at 1.32 eV, where its cross-section for each volume is 9.6 μm² per μm³ and ε is 0.86 + 13i. By 5 eV that cross-section has risen further, to 74. The sphere's plasmon needs ε₁ near −3.5 and a small ε₂.", "The remaining notes are on the crystal's structure and ground state.", "The crystal's relaxation moved far from the starting structure.", "The crystal's relaxation began in space group I-4m2 with 4 atoms in the primitive cell, and ended within 0.03 Å of the higher symmetry of space group F-43m.", "The magnetic order is undecided, since the lowest states are too close to rank with confidence."]}, "run_times": {"this_property": ["r²SCAN single point with independent-particle optics (4 atoms, 16×16×16 k-mesh, 37 empty bands, spin-polarised): 4.3 min on 4 vCPUs (AMD EPYC)."]}}